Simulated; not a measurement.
{"formula": "Sr2Rh2ZnIn", "space_group": "Ibam", "property": "plasma frequency and Fermi velocity", "method": {"name": "r²SCAN", "program": "The DFT code and BoltzTraP2 26.3.1", "known_error": "In our tests on 28 metals, its plasma frequencies missed the measured ones by 13% in the median and were mostly too high, most of all in the magnets Fe and FeSn, at 1.7 and 2.6 times the measured."}, "notes": ["BoltzTraP2 interpolated the bands from 2293 irreducible k-points. The sums over the Fermi surface are at 300 K, without spin–orbit coupling. The plasma frequency is Drude's, unscreened. All electrons are taken to have one mean free path λ, which isn't calculated. Correlations that make electrons heavier are left out."], "values": {"plasma_frequency_eV": 3.53, "rms_fermi_velocity_1e5_m_per_s": 5.56, "resistivity_times_mean_free_path_1e-16_ohm_m2": 23.8, "lowest_plasma_frequency_eV": 2.02, "highest_plasma_frequency_eV": 4.09, "resistivity_times_mean_free_path_along_best_axis_1e-16_ohm_m2": 18.4, "resistivity_times_mean_free_path_along_worst_axis_1e-16_ohm_m2": 55.6}, "structure": {"cell": {"a": 6.278, "b": 14.465, "c": 6.287}, "sites": [["Sr", "8j", 0.2425, 0.1714, 0], ["Rh", "8j", 0.2324, 0.9021, 0], ["Zn", "4a", 0, 0, 0.25], ["In", "4b", 0.5, 0, 0.25]], "relaxed_in": "r²SCAN", "starting_structure": "a calculated one from the Alexandria database"}, "ground_state": {"method": "r²SCAN", "program": "dft", "energy_above_hull_meV_per_atom": 89, "magnetic_order": "none"}, "notes_on_the_results": {"notes": ["The plasma frequency is 4.09 eV along c, 4.06 along a and 2.02 along b, with a root mean square of 3.53.", "The resistivity times λ is 18.4 × 10⁻¹⁶ Ω m² along a, 18.7 along c and 55.6 along b, with a harmonic mean of 23.8."]}, "run_times": {"this_property": ["r²SCAN single point with band energies, 10 runs (12 atoms, 160 k-points): from 9 s (bands at 54 k-points) to 3.2 min (bands at 1,147 k-points) on 16 vCPUs, summing to 11 min.", "BoltzTraP2, band interpolation and Boltzmann transport, 5 runs (12 atoms, 7 bands): from 3 s (152 irreducible k-points) to 29 s (2,293 irreducible k-points) on 4 vCPUs (AMD EPYC), summing to 44 s.", "Together these used 3.0 vCPU-hours."]}}